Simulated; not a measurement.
{"formula": "La3Ir2", "space_group": "R-3", "property": "barrier to an atom's migration", "of": {"atom": "La", "mechanism": "vacancy", "path": "the easiest"}, "method": {"name": "a search for hops in the learned potential PET-MAD, which gave no path to be calculated in r²SCAN", "program": "UPET 0.3.1 and ASE 3.30", "known_error": "For vacancies in eight pure metals in our tests, plain r²SCAN missed measured barriers by 0.12 eV on average."}, "notes": ["Every barrier, place, length and energy here, but the perfect crystal's, comes from structures that the learned potential relaxed and DFT didn't.", "Within one search, any second potential only recalculates the energies, with no atom moved, and its figures aren't given here.", "The values leave out spin–orbit coupling."], "structure": {"cell": {"a": 8.914, "c": 17.447}, "sites": [["La", "3a", 0, 0, 0], ["La", "6c", 0, 0, 0.1977], ["La", "18f", 0.0127, 0.2661, 0.5931], ["Ir", "18f", 0.0168, 0.6162, 0.5717]], "relaxed_in": "r²SCAN", "starting_structure": "a calculated one from the Materials Project"}, "values": {"barrier_eV": null}, "ground_state": {"method": "r²SCAN", "program": "dft", "energy_above_hull_meV_per_atom": 10, "magnetic_order": "none"}, "notes_on_the_results": {"notes": ["No barrier is given, since the search in the learned potential found no path through the crystal among the hops of up to 6.3 Å that it screened. Longer hops weren't tried.", "The search ran in the learned potential PET-MAD, in a supercell of 60 atoms that repeats every 11.8 Å, with the crystal's lattice held.", "The vacancy is at La1. A plain vacancy at La2 or La3 isn't stable."]}, "run_times": {"this_property": ["The learned potential PET-MAD, relaxations and nudged elastic bands for a vacancy's hops, then single points of the smaller cell in PET-OMat (59 atoms, minima and saddles relaxed again with 239 atoms): 2.4 min on 16 vCPUs (AMD EPYC)."]}}